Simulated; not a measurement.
{"formula": "TlAcO3", "space_group": "P2_1/m", "property": "refractive index and optical absorption", "method": {"name": "r²SCAN by independent particles, moved to HSE06's gap, without excitons, local fields, phonons or spin–orbit coupling", "program": "dft", "known_error": "In our tests on 54 crystals with direct gaps over 1.2 eV, it missed the refractive index measured below the gap by 3% on average, while Abbe numbers were about a quarter too high, and absorption near the edge was often only half the measured."}, "notes": ["If p, d or f levels of Tl form a band edge, spin–orbit coupling mixes them, which can brighten a weak or forbidden transition, though not one that parity forbids, and can shrink the spread between polarisations.", "The onsets share the error of HSE06's gap. In our tests on 150 semiconductors to which it gave 1 to 4 eV, HSE06 missed the measured gap by 0.3 eV on average, and was up to about 1 eV too narrow in ionic ones.", "The remaining notes are on the crystal's structure and ground state.", "The gap in r²SCAN is typically 20 to 30% too narrow, by our tests."], "caution": "The crystal's structure or ground state is in some doubt; see the notes after the results.", "structure": {"cell": {"a": 5.971, "b": 4.131, "c": 8.139, "beta": 103.44}, "sites": [["Tl", "2e", 0.1074, 0.25, 0.1626], ["Ac", "2e", 0.2852, 0.25, 0.6255], ["O", "2e", 0.0864, 0.25, 0.8955], ["O", "2e", 0.4392, 0.25, 0.3428], ["O", "2e", 0.9516, 0.25, 0.3771]], "relaxed_in": "r²SCAN", "starting_structure": "a calculated one from the Alexandria database"}, "values": {"refractive_index_at_long_wavelengths": 2.02, "electronic_permittivity": 4.1, "refractive_index_at_589_nm": 2.12, "refractive_index_at_589_nm_by_polarisation": {"at 3° from a": 2.08, "along b": 2.08, "nearly perpendicular to the ab plane": 2.2}, "birefringence_at_long_wavelengths": 0.114, "birefringence_at_589_nm": 0.115, "abbe_number": null, "onset_of_direct_absorption_at_1_per_μm_eV": 2.86, "onset_above_band_gap_eV": 0.44, "onset_of_direct_absorption_at_10_per_μm_eV": 3.41, "direct_absorption_at_589_nm_per_μm": 0, "efficiency_of_an_ideal_solar_cell_0.5_μm_thick_by_direct_absorption_percent": 5.4}, "ground_state": {"method": "r²SCAN", "program": "dft", "energy_above_hull_meV_per_atom": 31, "magnetic_order": "none"}, "notes_on_the_results": {"notes": ["Every transition is moved up by 0.88 eV, which makes the least direct gap 2.74 eV, as in HSE06. The band gap in HSE06 is 2.42 eV, and without phonons nothing is absorbed between the two.", "The transition across r²SCAN's least direct gap, at Γ, is forbidden or nearly so: its Kane energy 2|p|²/m is under 0.01 eV. The first transition at that point whose mean Kane energy is 1 eV or more lies 0.17 eV higher.", "Some polarisation reaches 1 per μm at 2.80 eV, and at 3.16 eV all of them do, a spread of 0.36 eV. The first polarisation lies at 4° from a and the last nearly perpendicular to the ab plane, 83° apart.", "Up to 10 eV, the mean ε₂, smoothed by 0.1 eV, has peaks of 2.6 at 4.6 eV, 4.3 at 7.6 eV and 3.4 at 8.7 eV.", "The mean index rises by 0.1013 from 656 to 486 nm, for an Abbe number of 11.1, which doesn't count, since the crystal absorbs at or near those wavelengths.", "Sunlight (AM1.5G) offers 7.2 mA/cm² above the band gap of 2.42 eV, of which a film 500 nm thick on a mirror, with no reflection at its front, absorbs 2.8 by direct transitions. With only the radiative loss of a perfect absorber with that gap, a film's efficiency would be 5.4%. With so indirect a gap a real film also absorbs with a phonon's help, as silicon does, and could be far more efficient.", "The remaining notes are on the crystal's structure and ground state.", "The crystal lies 31 meV per atom above another structure of this formula, one from OQMD in space group Pnma."]}, "run_times": {"this_property": ["HSE06 single point with band energies (10 atoms, 50 k-points, bands at 8 k-points): 23 s on 16 vCPUs (AMD EPYC).", "r²SCAN single point with independent-particle optics, 2 runs (10 atoms, 96 k-points): 39 s (1 k-point for the optics, 41 empty bands) and 11 min (63 empty bands, k·p interpolation between the k-points) on 4 vCPUs (Intel Xeon).", "Together these used 53 vCPU-minutes."]}}